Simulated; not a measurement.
{"material": "P6₃/mmc Nb₂GaC(0001) on Fm-3m TiN(100)", "family": "joints between two conductors", "design": {"substrate": "TiN", "film": "Nb2GaC", "fit": 1}, "method": "One abrupt interface between two stoichiometric slabs in vacuum, at 0 K, with the film strained to the substrate. Indices are on the axes of each space group's standard setting. Each crystal was relaxed beforehand in r²SCAN+rVV10 in VASP. The learned potential PET-MAD ranked its faces and endings, and with D3 chose the arrangement, and but for magnetic metals and some other magnets set the film's thinning and inner displacements and each slab's far face, which DFT holds as they are. r²SCAN+rVV10 in our DFT code (PAW, 480 eV, dipole correction) relaxed up to 6 Å on each side of the interface, and the same atoms of each slab alone, for up to three pairs of endings. The values are those of the pair with the highest work of separation less the cost of its two cuts, which is the potential's less what the bare slabs gain in DFT.", "check_against_measurements": {"summary": "The works were compared with published values for 30 pairs. The 6 pairs of solid elements, whose values rest on estimated surface energies, were 0.27 J/m² off (root mean square), but the 24 of a metal on a carbide, nitride or boride, mostly measured as liquid drops and then raised by 28% (the median by which the solid metals' calculated surface energies exceed their liquids' measured surface tensions), were 1.3 J/m² too high on average, and their differences hardly beat predicting none (1.15 against 1.26 J/m²). The work functions of 41 faces, nearly all of elements, were 0.31 eV off, and 0.11 eV too low on average. Works between other compounds, and the distance, are unchecked. About a fifth of the library was added after this comparison: most of its magnets, ordered alloys and semimetals, every crystal of over 24 atoms, and those with Pr, Nd or a noble gas.", "properties": {"work of separation": {"bar": "missed, with an error in a change of 1.18 J/m², against a bar of 0.45 and 1.44 for predicting no change", "least_change_taken_as_resolved": "1.45 J/m²"}, "contact potential": {"bar": "missed, with an error in a change of 0.41 eV, against a bar of 0.30 and 0.82 for predicting no change", "least_change_taken_as_resolved": "0.45 eV"}}}, "warnings": ["Nothing tests how far the two crystals would react in time, or whether this interface could be grown. Other faces, endings or oxygen contents can give very different values."], "substrate": {"formula": "TiN", "space_group": "Fm-3m", "lattice_lengths_A": [4.233, 4.233, 4.233], "face": "(100)", "cells_in_the_ending": 1, "outer_planes_before_relaxing": "TiN, TiN at 2.1 Å", "on_the_relaxed_bare_face": "each element's outermost atom lies at a depth of 0.0 Å for N and 0.2 Å for Ti", "bare_work_function_eV": 2.84}, "film": {"formula": "Nb2GaC", "space_group": "P6_3/mmc", "lattice_lengths_A": [3.126, 3.126, 13.54], "face": "(0001)", "cells_in_the_ending": 1, "outer_planes_before_relaxing": "Nb, C at 1.2 Å, Nb at 2.5 Å", "on_the_relaxed_bare_face": "each element's outermost atom lies at a depth of 0.0 Å for Nb, 1.2 Å for C and 4.8 Å for Ga", "note": "The lattice lengths are the unstrained crystal's, and the bare levels the strained film's.", "bare_work_function_eV": 4.92}, "fit": "8 cells of Nb₂GaC(0001) on 7 of TiN(100), with [11-20] along [011], in 62.7 Å² and 148 atoms; the film is strained by −3.3% and −4.3% in the plane and +3.2% along its normal", "values": {"work_of_separation_J_per_m2": 2.98, "shortest_distance_across_A": 2.21, "contact_potential_eV": 2.08}, "standard_errors": {}, "definitions": {"work_of_separation_J_per_m2": "The energy to part the interface into two relaxed slabs, with the film still strained.", "shortest_distance_across_A": "The shortest distance between an atom of the substrate and one of the film.", "contact_potential_eV": "The film's work function less the substrate's, on the bare faces that join."}, "search": ["the learned potential PET-MAD, with D3's dispersion, relaxed 32 placings of 2 pairs of endings, and has a work of separation of 3.44 J/m² for this one", "TiN ends, before relaxing and in one cell of its face, in TiN, TiN at 2.1 Å", "Nb₂GaC ends, before relaxing and in one cell of its face, in Nb, C at 1.2 Å, Nb at 2.5 Å"], "other_endings": [], "bonding": "shortest distance across 2.21 Å (Nb–N, the film's atom first); contacts within 1.17 times their covalent radii and 0.7 Å of both atoms' shortest: Nb–N 20.7 per nm² at 2.21–2.54 Å, Nb–Ti 12.8 per nm² at 2.60–2.93 Å", "structure": {"cell_A": [[2.993, 0.0, 0.0], [0.0, 20.95, 0.0], [0.0, 0.0, 38.4]], "symbols": "Ti N Ti N Ti N Ti N Ti N Ti N Ti N Ti N Ti N Ti N Ti N Ti N Ti N Ti N Ti N Ti N Ti N Ti N Ti N Ti N Ti N Ti N Ti N Ti N Ti N Ti N Ti N Ti N Ti N Ti N Ti N Ti N Ti N Ti N Ti N Ti N Ti N Ti N Ti N Ti N Ti N Ti N Ga Nb C Nb Ga Nb C Nb Ga Nb C Nb Ga Nb C Nb Ga Nb C Nb Ga Nb C Nb Ga Nb C Nb Ga Nb C Nb Ga Nb C Nb Ga Nb C Nb Ga Nb C Nb Ga Nb C Nb Ga Nb C Nb Ga Nb C Nb Ga Nb C Nb Ga Nb C Nb", "substrate_atoms": 84, "positions_from_the_learned_potential_A": [[1.5, 1.49, 7.07], [0.0, 20.95, 6.89], [2.99, 20.95, 9.07], [1.5, 1.49, 9.05], [1.49, 1.5, 11.15], [2.99, 20.95, 11.18], [2.99, 0.0, 13.37], [1.5, 1.49, 13.33], [1.5, 1.5, 15.49], [0.0, 20.95, 15.48], [0.0, 0.0, 17.55], [1.5, 1.58, 18.05], [1.5, 4.49, 7.07], [0.0, 2.99, 6.89], [2.99, 2.99, 9.07], [1.5, 4.49, 9.05], [1.49, 4.49, 11.15], [2.99, 2.99, 11.18], [2.99, 2.98, 13.31], [1.5, 4.48, 13.26], [1.5, 4.52, 15.37], [0.0, 3.01, 15.39], [2.99, 3.19, 17.41], [1.5, 4.64, 17.49], [1.5, 7.48, 7.07], [0.0, 5.99, 6.89], [2.99, 5.98, 9.07], [1.5, 7.48, 9.05], [1.49, 7.48, 11.15], [2.99, 5.98, 11.18], [2.99, 5.99, 13.26], [1.5, 7.48, 13.26], [1.5, 7.52, 15.39], [0.0, 6.02, 15.33], [0.0, 6.08, 17.35], [1.5, 7.57, 17.65], [1.5, 10.47, 7.07], [0.0, 8.98, 6.89], [2.99, 8.98, 9.07], [1.5, 10.47, 9.05], [1.49, 10.47, 11.15], [2.99, 8.98, 11.18], [2.99, 8.98, 13.25], [1.5, 10.47, 13.24], [1.5, 10.48, 15.33], [0.0, 8.99, 15.32], [0.0, 9.06, 17.35], [1.5, 10.47, 17.46], [1.5, 13.47, 7.07], [0.0, 11.97, 6.89], [2.99, 11.97, 9.07], [1.5, 13.47, 9.05], [1.49, 13.47, 11.15], [2.99, 11.97, 11.18], [2.99, 11.98, 13.25], [1.5, 13.47, 13.27], [1.5, 13.44, 15.39], [0.0, 11.96, 15.32], [0.0, 11.89, 17.34], [1.5, 13.38, 17.64], [1.5, 16.46, 7.07], [0.0, 14.96, 6.89], [2.99, 14.96, 9.07], [1.5, 16.46, 9.05], [1.49, 16.46, 11.15], [2.99, 14.96, 11.18], [2.99, 14.96, 13.27], [1.5, 16.47, 13.27], [1.49, 16.43, 15.38], [0.0, 14.93, 15.34], [0.0, 14.87, 17.38], [1.5, 16.32, 17.49], [1.5, 19.45, 7.07], [0.0, 17.96, 6.89], [2.99, 17.96, 9.07], [1.5, 19.45, 9.05], [1.49, 19.45, 11.15], [2.99, 17.96, 11.18], [2.99, 17.97, 13.31], [1.5, 19.46, 13.32], [1.5, 19.46, 15.46], [0.0, 17.94, 15.4], [2.99, 17.76, 17.42], [1.5, 19.38, 18.08], [0.0, 4.35, 31.51], [1.5, 5.22, 29.31], [2.99, 6.09, 28.05], [2.99, 4.35, 26.76], [1.49, 5.23, 24.55], [0.0, 4.33, 22.32], [2.99, 6.01, 21.0], [1.5, 5.02, 19.71], [1.5, 1.73, 31.51], [2.99, 2.6, 29.31], [1.49, 3.48, 28.05], [1.49, 1.73, 26.76], [2.99, 2.61, 24.55], [1.5, 1.75, 22.45], [1.49, 3.4, 21.07], [2.99, 2.37, 19.87], [0.0, 20.06, 31.51], [1.5, 20.93, 29.31], [2.99, 0.86, 28.05], [2.99, 20.06, 26.76], [1.49, 20.94, 24.55], [0.0, 20.07, 22.46], [2.99, 0.81, 21.25], [1.5, 20.94, 19.91], [1.5, 17.44, 31.51], [2.99, 18.31, 29.31], [1.49, 19.19, 28.05], [1.49, 17.45, 26.76], [2.99, 18.33, 24.55], [1.5, 17.44, 22.39], [1.5, 19.21, 21.24], [0.0, 18.53, 19.91], [0.0, 14.83, 31.51], [1.5, 15.69, 29.31], [2.99, 16.57, 28.05], [2.99, 14.83, 26.76], [1.49, 15.71, 24.55], [0.0, 14.85, 22.28], [0.0, 16.67, 21.07], [1.5, 15.94, 19.7], [1.5, 12.21, 31.51], [2.99, 13.08, 29.31], [1.49, 13.95, 28.05], [1.49, 12.21, 26.76], [2.99, 13.09, 24.55], [1.5, 12.23, 22.26], [1.5, 14.06, 20.95], [0.0, 13.2, 19.71], [0.0, 9.59, 31.51], [1.5, 10.46, 29.31], [2.99, 11.33, 28.05], [2.99, 9.59, 26.76], [1.49, 10.47, 24.55], [0.0, 9.58, 22.25], [2.99, 11.37, 20.98], [1.5, 10.48, 19.68], [1.5, 6.97, 31.51], [2.99, 7.84, 29.31], [1.49, 8.71, 28.05], [1.49, 6.97, 26.76], [2.99, 7.85, 24.55], [1.5, 6.95, 22.27], [1.5, 8.69, 20.93], [0.0, 7.71, 19.7]], "relaxed_positions_A": [[1.5, 1.49, 7.07], [0.0, 20.95, 6.89], [2.99, 20.95, 9.07], [1.5, 1.49, 9.05], [1.49, 1.5, 11.15], [2.99, 20.95, 11.18], [2.99, 0.0, 13.36], [1.49, 1.49, 13.32], [1.49, 1.49, 15.46], [-0.0, 20.95, 15.47], [-0.0, 0.01, 17.55], [1.49, 1.61, 18.05], [1.5, 4.49, 7.07], [0.0, 2.99, 6.89], [2.99, 2.99, 9.07], [1.5, 4.49, 9.05], [1.49, 4.49, 11.15], [2.99, 2.99, 11.18], [2.99, 2.98, 13.31], [1.49, 4.49, 13.25], [1.49, 4.54, 15.36], [-0.0, 3.01, 15.39], [2.99, 3.21, 17.4], [1.49, 4.65, 17.51], [1.5, 7.48, 7.07], [0.0, 5.99, 6.89], [2.99, 5.98, 9.07], [1.5, 7.48, 9.05], [1.49, 7.48, 11.15], [2.99, 5.98, 11.18], [2.99, 5.99, 13.27], [1.49, 7.49, 13.24], [1.49, 7.51, 15.34], [-0.0, 6.02, 15.32], [-0.0, 6.08, 17.33], [1.49, 7.57, 17.72], [1.5, 10.47, 7.07], [0.0, 8.98, 6.89], [2.99, 8.98, 9.07], [1.5, 10.47, 9.05], [1.49, 10.47, 11.15], [2.99, 8.98, 11.18], [2.99, 8.98, 13.26], [1.49, 10.47, 13.23], [1.49, 10.48, 15.32], [-0.0, 8.99, 15.33], [-0.0, 9.05, 17.34], [1.49, 10.47, 17.48], [1.5, 13.47, 7.07], [0.0, 11.97, 6.89], [2.99, 11.97, 9.07], [1.5, 13.47, 9.05], [1.49, 13.47, 11.15], [2.99, 11.97, 11.18], [2.99, 11.97, 13.26], [1.49, 13.46, 13.24], [1.49, 13.43, 15.34], [-0.0, 11.96, 15.32], [-0.0, 11.9, 17.32], [1.49, 13.38, 17.7], [1.5, 16.46, 7.07], [0.0, 14.96, 6.89], [2.99, 14.96, 9.07], [1.5, 16.46, 9.05], [1.49, 16.46, 11.15], [2.99, 14.96, 11.18], [2.99, 14.97, 13.27], [1.49, 16.46, 13.26], [1.49, 16.43, 15.36], [-0.0, 14.93, 15.33], [-0.0, 14.86, 17.35], [1.49, 16.3, 17.5], [1.5, 19.45, 7.07], [0.0, 17.96, 6.89], [2.99, 17.96, 9.07], [1.5, 19.45, 9.05], [1.49, 19.45, 11.15], [2.99, 17.96, 11.18], [2.99, 17.96, 13.32], [1.49, 19.46, 13.31], [1.49, 19.45, 15.43], [-0.0, 17.95, 15.4], [2.99, 17.75, 17.41], [1.49, 19.37, 18.06], [0.0, 4.33, 31.55], [1.5, 5.2, 29.35], [2.99, 6.08, 28.09], [2.99, 4.33, 26.8], [1.49, 5.21, 24.59], [-0.0, 4.29, 22.33], [2.99, 5.97, 21.03], [1.49, 5.03, 19.72], [1.5, 1.71, 31.55], [2.99, 2.58, 29.35], [1.49, 3.46, 28.09], [1.5, 1.71, 26.8], [2.99, 2.59, 24.59], [1.5, 1.72, 22.45], [1.5, 3.38, 21.05], [2.99, 2.32, 19.85], [0.0, 20.04, 31.55], [1.5, 20.91, 29.35], [2.99, 0.84, 28.09], [2.99, 20.05, 26.8], [1.49, 20.93, 24.59], [-0.0, 20.04, 22.49], [2.99, 0.79, 21.26], [1.49, 20.92, 19.91], [1.5, 17.43, 31.55], [2.99, 18.29, 29.35], [1.49, 19.17, 28.09], [1.5, 17.43, 26.8], [2.99, 18.31, 24.59], [1.5, 17.43, 22.41], [1.5, 19.2, 21.24], [-0.0, 18.51, 19.92], [0.0, 14.81, 31.55], [1.5, 15.68, 29.35], [2.99, 16.55, 28.09], [2.99, 14.81, 26.8], [1.49, 15.69, 24.59], [-0.0, 14.84, 22.29], [-0.0, 16.65, 21.08], [1.49, 15.94, 19.71], [1.5, 12.19, 31.55], [2.99, 13.06, 29.35], [1.49, 13.93, 28.09], [1.5, 12.19, 26.8], [2.99, 13.07, 24.59], [1.5, 12.21, 22.28], [1.5, 14.04, 20.97], [-0.0, 13.17, 19.74], [0.0, 9.57, 31.55], [1.5, 10.44, 29.35], [2.99, 11.31, 28.09], [2.99, 9.57, 26.8], [1.49, 10.45, 24.59], [-0.0, 9.56, 22.26], [2.99, 11.33, 21.0], [1.49, 10.48, 19.69], [1.5, 6.95, 31.55], [2.99, 7.82, 29.35], [1.49, 8.69, 28.09], [1.5, 6.95, 26.8], [2.99, 7.83, 24.59], [1.5, 6.92, 22.29], [1.5, 8.67, 20.95], [-0.0, 7.69, 19.73]], "largest_force_eV_per_A": 0.024}, "run_times": ["structure search with the learned potential PET-MAD and D3 (148 atoms): 202 s on 16 vCPUs (AMD EPYC).", "r²SCAN+rVV10 relaxation of a slab in our DFT code, 3 runs (64 to 148 atoms): 86 to 610 s each on 16 vCPUs (AMD EPYC, Intel Xeon).", "r²SCAN+rVV10 single point of a slab in our DFT code, 3 runs (64 to 148 atoms): 64 to 379 s each on 16 vCPUs (AMD EPYC, Intel Xeon)."]}